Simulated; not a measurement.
{"material": "amorphous SiO₂/largely crystalline HfO₂ with an oxide layer of Mg", "family": "dipole layers between amorphous silica and largely crystalline hafnia", "design": {"dopant": "Mg", "codopant": null, "share": 50}, "added_cations_1e14_per_cm2": {"Mg": 7.26}, "method": "Learned potentials made this structure. NEP89 quenched the two films, and PET-MAD relaxed them, and then, with every mass set to 25 u, melted the middle of the stack at 5000 K, held it at 3200 K for 4.5 ps, cooled it to 1400 K in 9 ps and then to 100 K, and relaxed it. r²SCAN at 500 eV (PAW, Γ point, dipole correction) then relaxed it for up to 12 steps, towards 0.12 eV/Å. Atoms tagged 0 stayed where the potentials put them, and those tagged 2 moved as one body. A threshold shift is the vacuum step of a blank, which is the same stack with a layer of HfO₂, less this stack's.", "check_against_measurements": "This method missed its check: for six elements, differences between mean shifts were 0.32 V off, where 0.25 was allowed and predicting no change gives 0.44. That supports a large change's direction, and not its size. The other quantities are unchecked.", "limits": "There is no silicon channel, gate metal or fixed charge, and the layer was put at the interface by hand. The potentials have no explicit long-range electrostatics. PET-MAD's energies favour large dipoles more than r²SCAN's do, so it probably exaggerates differences between layers. The slab's free faces can set its gap.", "note": "This is one small glass. Its step scatters by about 0.8 V from glass to glass, so only the mean of many is a prediction. A state's shares are as the DFT code divides it among the atoms, and another division would give other shares.", "caution": "Some of these results are doubtful; see the notes after them.", "zero_of_the_shifts": "The blank only adds HfO₂ to HfO₂, which should shift nothing, yet its vacuum step lies 0.26 ± 0.05 V from that of the stack with no layer, for an unknown cause. So the zero of these shifts is unsure by about that much, and those from the blank were mostly more negative than the measured ones.", "threshold_shift_of_all_cells_V": {"mean": -0.404, "standard_error": 0.085, "cells": 128, "mean_from_the_stack_with_no_layer": -0.139}, "r2SCAN": {"vacuum_step_hafnia_less_silica_eV": 0.57, "slab_gap_eV": 3.465, "highest_filled_state_shares": {"O": 0.96, "Si": 0.0, "Hf": 0.04, "Mg": 0.0}, "lowest_empty_state_shares": {"O": 0.66, "Si": 0.17, "Hf": 0.01, "Mg": 0.16}, "threshold_shift_V": -2.399, "largest_force_left_eV_per_angstrom": 0.082, "dopants": {"Mg": {"effective_coordination_number": 3.94, "oxygen_bond_angstrom": 2.02, "share_of_its_oxygens_on_Si": 0.77, "share_of_its_oxygens_on_Hf": 0.5}}, "Si_O_Si_bridges": 37, "oxygens_on_one_Si": 22, "O_O_bonds": 0}, "structure_from_the_learned_potentials": {"cell_angstrom": [10.5, 10.5, 28.0], "elements": "O O Si O O Si O O O O Si Si O Si O O Si Si Si O Si O O O Si Si O O O O Si Si O O O O Si O O O O O Si O Si Si O Si O O O O Si O O O O O O O O Si O Si Si Si O O Si O O O O O Hf O O O O O O Hf Hf Hf Hf O Hf Hf O O O O O O O Hf O Hf O O O O O O Hf O Hf Hf O O Hf O Hf O O O O O Hf Hf Hf O O Hf O O O Hf O O O Hf Hf O O Hf O O O O Hf Hf O O Mg O Mg O O O O Mg O O Mg Mg Mg Mg O Mg", "tags": "1001110011011110011100101001010001101000000101000011000101100111111101012112212121111221111122222121122112221122212211111111222211122122121122221111111111111111", "positions_angstrom": [[1.656, 4.888, 11.872], [4.109, 6.675, 7.364], [1.584, 4.051, 7.887], [6.156, 9.853, 12.059], [6.133, 4.441, 11.127], [4.734, 3.264, 13.952], [2.352, 7.379, 5.611], [8.678, 5.124, 7.504], [6.257, 2.963, 13.406], [8.934, 3.43, 9.592], [1.629, 8.667, 6.331], [9.532, 3.854, 13.558], [4.677, 7.552, 17.19], [2.111, 8.451, 9.523], [8.838, 4.921, 14.541], [1.655, 8.47, 7.958], [7.398, 9.168, 8.42], [5.713, 8.914, 13.402], [6.796, 0.284, 10.899], [1.714, 6.955, 10.131], [3.836, 0.393, 6.189], [2.869, 3.189, 7.419], [0.552, 3.536, 13.918], [0.127, 3.354, 7.723], [2.237, 5.483, 10.528], [7.943, 5.652, 6.14], [7.91, 9.407, 5.32], [1.232, 9.614, 10.28], [6.96, 10.434, 7.5], [3.644, 8.668, 9.851], [5.672, 6.67, 7.784], [6.789, 10.482, 5.879], [5.194, 10.15, 5.639], [2.828, 1.271, 10.113], [5.326, 7.604, 12.403], [5.534, 3.272, 6.545], [1.726, 0.477, 11.083], [0.074, 8.82, 5.843], [6.182, 8.06, 8.479], [6.534, 6.389, 6.452], [7.602, 4.289, 5.268], [2.514, 9.981, 5.937], [3.943, 3.288, 6.19], [5.491, 0.698, 10.013], [9.007, 8.393, 6.046], [9.6, 5.408, 15.898], [3.984, 0.674, 7.794], [2.973, 6.073, 6.358], [8.116, 2.613, 7.171], [3.692, 1.853, 5.435], [1.277, 8.742, 14.551], [1.623, 4.323, 9.498], [9.042, 3.619, 8.019], [3.614, 4.779, 5.536], [7.008, 1.477, 5.235], [6.864, 8.555, 14.457], [8.846, 6.849, 5.493], [3.882, 5.389, 10.443], [8.724, 2.427, 13.758], [8.65, 8.45, 7.644], [5.913, 5.393, 8.752], [4.203, 1.408, 9.27], [0.442, 1.448, 11.389], [1.575, 7.243, 15.109], [7.245, 2.212, 14.509], [5.135, 4.471, 9.866], [9.305, 4.167, 12.011], [4.682, 3.006, 9.331], [7.038, 2.917, 6.005], [7.521, 9.598, 9.964], [1.665, 5.462, 7.109], [7.851, 1.34, 11.4], [0.431, 5.974, 22.759], [9.698, 8.937, 16.546], [0.456, 4.293, 18.72], [8.071, 7.716, 20.75], [5.351, 0.72, 20.945], [10.065, 1.062, 17.036], [8.116, 2.464, 22.704], [1.688, 10.021, 17.607], [0.426, 2.474, 22.764], [3.331, 2.422, 16.906], [9.144, 7.799, 18.182], [2.257, 4.559, 13.899], [7.942, 9.72, 15.737], [0.424, 9.477, 22.765], [6.823, 4.215, 22.332], [5.873, 7.562, 18.724], [9.851, 9.541, 19.151], [4.339, 9.526, 13.974], [2.119, 1.176, 15.494], [9.835, 5.984, 19.118], [8.071, 4.213, 20.746], [8.115, 9.46, 22.71], [5.35, 4.22, 20.942], [1.573, 7.726, 22.336], [0.101, 0.722, 20.948], [0.621, 0.717, 18.755], [2.821, 7.731, 20.749], [8.831, 6.548, 16.629], [7.009, 2.597, 18.72], [8.071, 0.712, 20.752], [5.35, 7.723, 20.944], [4.508, 2.416, 19.105], [3.478, 5.806, 17.24], [0.098, 7.725, 20.949], [4.235, 2.471, 21.231], [6.822, 7.716, 22.335], [4.887, 9.461, 19.127], [7.427, 2.992, 15.894], [1.571, 0.725, 22.339], [8.12, 5.96, 22.705], [9.486, 2.469, 21.233], [4.594, 2.256, 15.187], [5.674, 2.468, 22.759], [2.867, 9.476, 22.709], [2.648, 4.288, 15.855], [9.777, 2.483, 19.138], [5.878, 4.265, 18.847], [0.626, 10.324, 15.75], [8.491, 2.294, 17.427], [3.374, 2.864, 13.114], [9.528, 10.429, 14.462], [5.72, 0.812, 18.612], [2.822, 4.223, 20.746], [2.872, 5.975, 22.7], [2.869, 2.478, 22.708], [9.488, 5.969, 21.233], [6.975, 5.88, 18.641], [6.983, 0.654, 14.58], [4.465, 5.914, 19.145], [9.484, 9.472, 21.236], [6.82, 0.715, 22.336], [1.726, 2.473, 18.215], [5.678, 5.969, 22.756], [4.239, 5.972, 21.227], [9.86, 4.125, 16.933], [0.1, 4.22, 20.948], [4.337, 0.638, 17.222], [2.488, 6.69, 13.846], [1.576, 4.222, 22.334], [4.234, 9.472, 21.234], [5.673, 9.468, 22.762], [2.821, 0.729, 20.752], [5.438, 5.704, 12.503], [7.36, 0.556, 17.265], [0.188, 3.409, 10.825], [0.497, 6.025, 15.226], [1.943, 5.398, 18.314], [7.348, 8.526, 17.745], [2.404, 10.476, 12.455], [7.762, 3.337, 11.165], [4.721, 4.138, 17.227], [2.345, 7.413, 16.486], [2.746, 8.669, 13.188], [5.31, 8.495, 10.615], [3.366, 0.931, 13.995], [3.512, 9.226, 17.418], [4.539, 4.875, 13.941], [9.454, 0.906, 12.733]]}, "structure_after_r2SCAN": {"cell_angstrom": [10.5, 10.5, 28.0], "elements": "O O Si O O Si O O O O Si Si O Si O O Si Si Si O Si O O O Si Si O O O O Si Si O O O O Si O O O O O Si O Si Si O Si O O O O Si O O O O O O O O Si O Si Si Si O O Si O O O O O Hf O O O O O O Hf Hf Hf Hf O Hf Hf O O O O O O O Hf O Hf O O O O O O Hf O Hf Hf O O Hf O Hf O O O O O Hf Hf Hf O O Hf O O O Hf O O O Hf Hf O O Hf O O O O Hf Hf O O Mg O Mg O O O O Mg O O Mg Mg Mg Mg O Mg", "tags": "1001110011011110011100101001010001101000000101000011000101100111111101012112212121111221111122222121122112221122212211111111222211122122121122221111111111111111", "positions_angstrom": [[1.655, 4.864, 11.846], [4.109, 6.675, 7.364], [1.584, 4.051, 7.887], [6.152, 9.755, 12.011], [6.156, 4.458, 11.137], [4.778, 3.182, 13.916], [2.352, 7.379, 5.611], [8.678, 5.124, 7.504], [6.294, 2.869, 13.331], [8.922, 3.405, 9.581], [1.629, 8.667, 6.331], [9.564, 3.754, 13.521], [4.707, 7.419, 17.061], [2.116, 8.432, 9.522], [8.853, 4.827, 14.481], [1.655, 8.47, 7.958], [7.398, 9.168, 8.42], [5.759, 8.815, 13.378], [6.808, 0.22, 10.891], [1.7, 6.942, 10.119], [3.836, 0.393, 6.189], [2.869, 3.189, 7.419], [0.59, 3.44, 13.839], [0.127, 3.354, 7.723], [2.232, 5.47, 10.506], [7.943, 5.652, 6.14], [7.91, 9.407, 5.32], [1.254, 9.61, 10.259], [6.96, 10.434, 7.5], [3.656, 8.629, 9.834], [5.672, 6.67, 7.784], [6.789, 10.482, 5.879], [5.194, 10.15, 5.639], [2.873, 1.255, 10.116], [5.401, 7.488, 12.396], [5.534, 3.272, 6.545], [1.775, 0.45, 11.078], [0.074, 8.82, 5.843], [6.182, 8.06, 8.479], [6.534, 6.389, 6.452], [7.602, 4.289, 5.268], [2.514, 9.981, 5.937], [3.943, 3.288, 6.19], [5.525, 0.657, 9.986], [9.007, 8.393, 6.046], [9.622, 5.307, 15.838], [3.984, 0.674, 7.794], [2.973, 6.073, 6.358], [8.116, 2.613, 7.171], [3.692, 1.853, 5.435], [1.3, 8.648, 14.482], [1.601, 4.312, 9.487], [9.042, 3.619, 8.019], [3.614, 4.779, 5.536], [7.008, 1.477, 5.235], [6.93, 8.427, 14.393], [8.846, 6.849, 5.493], [3.851, 5.37, 10.331], [8.762, 2.326, 13.702], [8.65, 8.45, 7.644], [5.913, 5.393, 8.752], [4.242, 1.396, 9.276], [0.492, 1.42, 11.374], [1.584, 7.158, 15.06], [7.275, 2.094, 14.433], [5.146, 4.474, 9.885], [9.3, 4.108, 11.988], [4.74, 2.988, 9.331], [7.038, 2.917, 6.005], [7.579, 9.571, 9.952], [1.665, 5.462, 7.109], [7.862, 1.277, 11.385], [0.34, 5.851, 22.648], [9.736, 8.814, 16.47], [0.459, 4.17, 18.648], [7.981, 7.592, 20.639], [5.26, 0.597, 20.834], [10.055, 0.938, 16.948], [8.025, 2.34, 22.594], [1.695, 9.923, 17.547], [0.335, 2.351, 22.653], [3.352, 2.312, 16.88], [9.158, 7.678, 18.105], [2.296, 4.48, 13.861], [7.991, 9.601, 15.69], [0.333, 9.354, 22.654], [6.733, 4.091, 22.221], [5.861, 7.445, 18.624], [9.819, 9.433, 19.052], [4.39, 9.424, 13.954], [2.15, 1.07, 15.434], [9.812, 5.855, 19.019], [7.981, 4.089, 20.636], [8.025, 9.337, 22.6], [5.26, 4.096, 20.831], [1.483, 7.602, 22.225], [0.01, 0.599, 20.837], [0.608, 0.602, 18.69], [2.73, 7.608, 20.638], [8.832, 6.453, 16.531], [6.976, 2.475, 18.618], [7.98, 0.588, 20.641], [5.26, 7.6, 20.833], [4.459, 2.279, 18.978], [3.479, 5.695, 17.156], [0.008, 7.601, 20.838], [4.145, 2.347, 21.12], [6.731, 7.592, 22.224], [4.856, 9.332, 19.015], [7.44, 2.883, 15.811], [1.481, 0.601, 22.228], [8.03, 5.836, 22.594], [9.396, 2.346, 21.123], [4.635, 2.152, 15.129], [5.584, 2.345, 22.648], [2.776, 9.353, 22.599], [2.66, 4.165, 15.784], [9.744, 2.36, 19.042], [5.874, 4.152, 18.777], [0.656, 10.237, 15.689], [8.484, 2.171, 17.349], [3.423, 2.815, 13.06], [9.569, 10.324, 14.388], [5.705, 0.685, 18.521], [2.731, 4.1, 20.635], [2.781, 5.852, 22.589], [2.778, 2.355, 22.597], [9.398, 5.846, 21.122], [6.953, 5.757, 18.538], [7.029, 0.532, 14.484], [4.437, 5.81, 19.038], [9.394, 9.348, 21.126], [6.73, 0.592, 22.226], [1.703, 2.361, 18.132], [5.587, 5.845, 22.645], [4.148, 5.848, 21.117], [9.881, 4.018, 16.848], [0.01, 4.096, 20.837], [4.358, 0.506, 17.111], [2.546, 6.602, 13.833], [1.486, 4.099, 22.223], [4.144, 9.349, 21.124], [5.583, 9.345, 22.652], [2.731, 0.606, 20.642], [5.761, 5.634, 12.716], [7.368, 0.436, 17.182], [0.217, 3.387, 10.848], [0.524, 5.92, 15.16], [1.922, 5.289, 18.2], [7.358, 8.405, 17.656], [2.463, 10.41, 12.428], [7.754, 3.27, 11.16], [4.722, 4.027, 17.152], [2.334, 7.338, 16.447], [2.793, 8.588, 13.172], [5.297, 8.374, 10.628], [3.428, 0.839, 13.98], [3.511, 9.104, 17.313], [4.623, 4.794, 13.964], [9.498, 0.808, 12.688]]}, "notes_on_the_results": {"known_limit": "The melt's height was fixed by an assumed volume for each oxide, mostly near its crystal's, so the added thickness largely repeats that input, and says little about which volumes suit a glass. Also, the blank's own HfO₂ opens about two Si–O–Si bridges a cell, and leaves about four more oxygens on one Si, so a gain in bridges against the blank needn't mean that a layer makes any. "}, "run_times": ["melt and quench of 2 cells with the learned potential PET-MAD, 64 runs (160 atoms): 1,959 to 4,689 s each on 4 vCPUs (AMD EPYC, Intel Xeon).", "r²SCAN relaxation, 128 runs (160 atoms): 95 to 532 s each on 16 vCPUs (AMD EPYC, Intel Xeon).", "HSE06 single point, 4 runs (160 atoms): 400 to 609 s each on 16 vCPUs (AMD EPYC, Intel Xeon)."]}